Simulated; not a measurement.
{"formula": "PtSeS", "space_group": "P3m1", "property": "one free layer's structure and bands, and the energy to peel it off the crystal", "method": {"name": "r²SCAN+rVV10", "program": "dft", "known_error": "In our tests its exfoliation energies lay within the wide scatter of measurements for three crystals and 35% under the one measurement for a fourth, the gaps of 11 monolayers were on average a fifth narrower than tunnelling spectra give on a substrate (which itself narrows them), and the ionisation energies of three dichalcogenides were within 0.15 eV of the usual values on a substrate, so that with the narrow gaps their affinities came out 0.4 to 0.6 eV too large, while wide-gap BN's ionisation energy was 1.5 eV too small."}, "notes": ["A layer's two faces differ, and the crystal's layers all point one way, so the free layer's energy includes that of the field across it, which the crystal lacks.", "The layer is polar, so its ionisation energies and affinities are for its lower face and then its upper one, by the heights in its structure.", "The layer's values leave out spin–orbit coupling, which can narrow a gap by several tenths of an eV, and move its edges, where they have Pt states.", "The shortest contact between the crystal's layers is Se–S.", "The layer was relaxed with about 14 Å of vacuum between its images, keeping its symmetry, and wasn't tested for distortions or unstable vibrations. Its cell is converged to about 0.3% by its stress, with any steps made between relaxations in fixed cells.", "The space group and the ground state are the bulk crystal's, as are the sizes of the errors in the later notes, though their warnings about the method hold for the layer too."], "caution": "Some of these results are doubtful; see the notes after them.", "values": {"exfoliation_energy_meV_per_Å2": 23.7, "exfoliation_energy_meV_per_atom": 91, "layer_band_gap_eV": 1.78, "layer_gap_is_direct": false, "layer_least_direct_gap_eV": 1.91, "layer_valence_top_at": "a point 0.4 of the way from Γ to K", "layer_conduction_bottom_at": "a point 0.5 of the way from Γ to M", "layer_ionisation_energy_eV": [6.67, 5.93], "layer_electron_affinity_eV": [4.89, 4.15], "layer_step_in_vacuum_level_eV": 0.74, "layer_magnetic_order": "none", "layer_thickness_between_outermost_nuclei_Å": 2.58, "layer_strain_when_freed_percent": -1.1, "layer_spacing_in_the_crystal_Å": 5.18, "shortest_contact_between_layers_Å": 3.38}, "structure": {"free_layer": {"layer_group_in_its_standard_setting": "p3m1", "cell": {"a": 3.602, "b": 3.602, "gamma": 120.0}, "columns": ["element", "x", "y", "height_Å"], "atoms": [["Pt", 0.0, 0.0, -0.063], ["Se", 0.6667, 0.3333, 1.288], ["S", 0.3333, 0.6667, -1.288]], "relaxed_in": "r²SCAN+rVV10"}, "bulk_crystal": {"cell": {"a": 3.641, "c": 5.179}, "sites": [["Pt", "1a", 0, 0, 0], ["Se", "1b", "1/3", "2/3", 0.256], ["S", "1c", "2/3", "1/3", 0.7678]], "relaxed_in": "r²SCAN+rVV10", "starting_structure": "a calculated one from the Materials Project"}}, "ground_state": {"method": "r²SCAN+rVV10", "program": "dft", "energy_above_hull_meV_per_atom": 11, "magnetic_order": "none"}, "notes_on_the_results": {"notes": ["Where the edges lie is less sure than the gap, since other valleys may come close.", "The layer's gap in HSE06 isn't given, since that is set up only for a layer with a gap of its own whose two faces' vacuum levels differ by under 0.5 eV.", "In the DFT code's r²SCAN+rVV10, with no dipole correction, the layer's gap is 1.64 eV with spin–orbit coupling and 1.79 eV without. Without the dipole correction, the field of the layer's images can move both these results, so neither can be set against the 1.78 eV that it has with that correction.", "The gap with spin–orbit coupling isn't given as a value, since its run lacks a dipole correction.", "The remaining notes are on the crystal's structure and ground state.", "In r²SCAN+rVV10, a gap as narrow as this crystal's is often half the real one, or less."]}, "run_times": {"this_property": ["r²SCAN+rVV10 single point, 8 runs (3 atoms): from 7 s (36 k-points, cell with vacuum) to 22 s (567 k-points) on 4 vCPUs (AMD EPYC), summing to 96 s.", "r²SCAN+rVV10 relaxation in a fixed cell, 3 runs (3 atoms, 81 k-points, cell with vacuum, 4 steps): 12 to 13 s each on 4 vCPUs (AMD EPYC), summing to 38 s.", "r²SCAN+rVV10 single point with band energies, 8 runs (3 atoms, 49 k-points, cell with vacuum): from 8 s (bands at 15 k-points) to 13 s (bands at 34 k-points) on 4 vCPUs (AMD EPYC), summing to 84 s.", "r²SCAN+rVV10+SOC single point with band energies (3 atoms, 36 k-points, bands at 13 k-points, cell with vacuum): 15 s on 4 vCPUs (AMD EPYC).", "r²SCAN+rVV10+SOC single point with band energies (3 atoms, 36 k-points, with a search for the band edges over many further k-points, cell with vacuum): 11 s on 16 vCPUs (AMD EPYC).", "Together these used 18 vCPU-minutes."]}}